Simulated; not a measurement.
{"formula": "Ag2Au3Zn8", "space_group": "C2/m", "property": "plasma frequency and Fermi velocity", "method": {"name": "r²SCAN", "program": "The DFT code and BoltzTraP2 26.3.1", "known_error": "In our tests on 28 metals, its plasma frequencies missed the measured ones by 13% in the median and were mostly too high, most of all in the magnets Fe and FeSn, at 1.7 and 2.6 times the measured."}, "notes": ["BoltzTraP2 interpolated the bands from 2114 irreducible k-points. The sums over the Fermi surface are at 300 K, without spin–orbit coupling. The plasma frequency is Drude's, unscreened. All electrons are taken to have one mean free path λ, which isn't calculated. Correlations that make electrons heavier are left out."], "values": {"plasma_frequency_eV": 6.86, "rms_fermi_velocity_1e5_m_per_s": 11.2, "resistivity_times_mean_free_path_1e-16_ohm_m2": 12.5, "lowest_plasma_frequency_eV": 5.77, "highest_plasma_frequency_eV": 7.78, "resistivity_times_mean_free_path_along_best_axis_1e-16_ohm_m2": 9.76, "resistivity_times_mean_free_path_along_worst_axis_1e-16_ohm_m2": 16.4}, "structure": {"cell": {"a": 10.288, "b": 9.076, "c": 4.66, "beta": 106.77}, "sites": [["Ag", "4i", 0.2947, 0, 0.1375], ["Au", "2a", 0, 0, 0], ["Au", "4h", 0, 0.2562, 0.5], ["Zn", "4i", 0.1478, 0, 0.5672], ["Zn", "4i", 0.4241, 0, 0.7144], ["Zn", "8j", 0.1461, 0.2472, 0.1068]], "relaxed_in": "r²SCAN", "starting_structure": "a calculated one from the Alexandria database"}, "ground_state": {"method": "r²SCAN", "program": "dft", "energy_above_hull_meV_per_atom": 80, "magnetic_order": "none"}, "notes_on_the_results": {"notes": ["The plasma frequency is 7.78 eV at 20° from c, 6.88 along b and 5.77 at 20° from the normal to the bc plane, with a root mean square of 6.86. On their own k-mesh, these sums have 0.23 states per eV and atom at the Fermi level.", "The resistivity times λ is 9.76 × 10⁻¹⁶ Ω m² at 18° from c, 13.0 along b and 16.4 at 18° from the normal to the bc plane, with a harmonic mean of 12.5."]}, "run_times": {"this_property": ["r²SCAN single point with band energies, 8 runs (13 atoms, 288 k-points): from 10 s (bands at 108 k-points) to 2.1 min (bands at 320 k-points) on 16 vCPUs, summing to 6.4 min.", "BoltzTraP2, band interpolation and Boltzmann transport, 4 runs (13 atoms, 8 bands): from 13 s (108 irreducible k-points) to 29 s (2,114 irreducible k-points) on 4 vCPUs (Intel Xeon), summing to 71 s.", "Together these used 1.8 vCPU-hours."]}}